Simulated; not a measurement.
{"formula": "MgTiB4", "space_group": "P6/mmm", "property": "optical response and colour of a metal", "method": {"name": "r²SCAN", "program": "dft", "known_error": "In our tests on 21 metals, its reflectance near 633 nm missed the measured one by 4 percentage points in the median, but by 19 to 28 in copper, TiN and AuAl₂, and in an earlier test by 38 in VN."}, "notes": ["The spectrum is that of independent particles, without local fields or spin–orbit coupling. The free electrons' damping isn't calculated, but taken as 0.1 eV. The transitions between bands are smeared by 0.1 eV, and their lifetimes, which would smooth peaks and dips, are left out.", "A reflectance is a flat surface's at normal incidence, and the colour is that of its mirror reflection in daylight. They and ε are means over polarisations. The film is free-standing and has that mean ε, and the sunlight is AM1.5G. The sphere is far smaller than the wavelength, and a value for a range is a mean over photon energy.", "The lowest plasmon is taken as the first energy at which ε₁ rises through zero with an ε₂ under 2, or under 5 if that zero is sharp. The strongest peak of energy loss can lie far higher. Over 8 eV ε₁ often grazes zero, so the plasmon can be many eV wide, and another zero could have counted. Its energy hasn't been tested against measurement."], "structure": {"cell": {"a": 3.038, "c": 6.807}, "sites": [["Mg", "1a", 0, 0, 0], ["Ti", "1b", 0, 0, 0.5], ["B", "4h", "1/3", "2/3", 0.2656]], "relaxed_in": "r²SCAN", "starting_structure": "a calculated one from the Open Quantum Materials Database"}, "values": {"unscreened_plasma_energy_of_free_electrons_eV": 4.49, "least_unscreened_plasma_energy_over_polarisations_eV": 4.29, "polarisation_of_plasmon_and_onset": "along c", "lowest_plasmon_eV": 20.59, "interband_onset_eV": null, "reflectance_percent": {"450 nm": 38, "550 nm": 42, "633 nm": 41, "650 nm": 41}, "permittivity_at_633_nm": {"ε1": 1.8, "ε2": 12}, "interband_ε2": {"0.5 eV": 12, "0.75 eV": 12, "1 eV": 19, "1.25 eV": 19, "1.5 eV": 18, "2 eV": 11, "3 eV": 9.6, "5 eV": 7.3}, "colour_CIELAB": {"L*": 70, "a*": -3, "b*": 3, "C*": 5}, "sunlight_absorbed_by_an_opaque_piece_percent": 51, "daylight_through_a_10_nm_film_percent": 37, "width_of_hyperbolic_range_eV": 0.0, "absorption_of_a_small_sphere_in_water_um2_per_um3": {"400 to 700 nm": 16, "700 to 1350 nm": 8.4}, "mean_interband_ε2_from_800_to_2500_nm": 17}, "ground_state": {"method": "r²SCAN", "program": "dft", "energy_above_hull_meV_per_atom": 24, "magnetic_order": "none"}, "notes_on_the_results": {"notes": ["The free electrons' plasma energy is 4.49 eV (4.3 across c and 4.9 along c). The plasmon is given for light polarised along c, where the crystal conducts best. That polarisation's ε₁ first rises through zero at 1.16 eV, but with an ε₂ of 8.8 that is too damped to count as a plasmon. The lowest zero that is sharp, or has little loss, is the plasmon at 20.59 eV.", "Up to 8 eV, the mean ε₂ of the transitions between bands has local peaks of 20 at 1.3 eV, 11 at 4.4 eV, 8.7 at 5.5 eV and 8.6 at 6.8 eV. For light polarised along c, the ε₂ of the transitions between bands is already over 1 at 0.3 eV, the lowest energy that is looked at, so no onset is given. But it falls under 1 higher up. Counting only energies below 5 eV, it stays there longest from 0.41 eV, and that stretch ends at 0.76 eV. A clear window, in which it stays under 1 just above the plasmon, is looked for only where the plasmon lies under 5 eV.", "At 633 nm, by axis, ε is 0.18 + 15i across c and 5.1 + 5.2i along c. Depending on the polarisation, it reflects 48% across c and 25% along c, a contrast of 24 points by the unrounded values.", "The absorption of a small sphere of it in water has no strong, clear peak between 0.5 and 5 eV, but rises to 54 μm² per μm³ by 5 eV. The sphere's plasmon needs ε₁ near −3.5 and a small ε₂.", "From 6.95 eV to 8 eV, the highest that is looked at, ε₁ is negative for one polarisation and positive for another, and that is the widest of several such stretches. But to count as hyperbolic it has to be larger in size than ε₂ in both, and no such range is 0.05 eV wide. Within that stretch it comes nearest at 7.48 eV, where ε is 1.6 + 3.8i across c and −2.6 + 9.5i along c."]}, "run_times": {"this_property": ["r²SCAN single point with independent-particle optics (6 atoms, 1,372 k-points, 43 bands, k·p interpolation between the k-points): 27 s on 4 vCPUs (AMD EPYC)."]}}